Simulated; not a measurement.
{"formula": "FeGeSbO6", "space_group": "P-31c", "property": "dielectric response", "method": {"name": "r²SCAN+U (U = 2.5 eV on Fe) finite displacements for the vibrations and the Born charges, by forces and Berry phases, and HSE06 perturbation theory for the electronic permittivity, at 0 K, in its magnetic order", "program": "dft", "known_error": "In our tests of this method on magnetic insulators in which HSE06 gave a value, most of them with a U, the electronic permittivity was typically 5% from the measured one (12 crystals, whose mean errors reached 10%), and the static one typically 7% (15, many measured at room temperature, whose mean errors reached 21%)."}, "notes": ["Perturbation theory here doesn't take r²SCAN with spin, so the electronic permittivity is HSE06's, on the same structure.", "The indices and the reflectance, at normal incidence, hold well below the gap and above the vibrations, and the polarisability is by Clausius and Mossotti's relation. A single permittivity is a mean over directions, and the single index and the reflectance follow from the mean electronic permittivity. The principal indices are listed lowest first, and the birefringence is their spread.", "Tensors have x along a and y in the plane of a and b, and a Born tensor is that of the atom at its site's listed position, with a row for each direction of the field.", "The listed frequencies are harmonic, at Γ and transverse, with each degenerate set given once. Stability away from Γ wasn't calculated.", "The values leave out spin–orbit coupling.", "The remaining notes are on the crystal's structure and ground state.", "In our tests on oxides, the gap in r²SCAN with a U missed measured ones by 0.5 eV on average, and was about as often too wide as too narrow.", "r²SCAN+U can choose the wrong magnetic order, or give one to a crystal that really has none."], "caution": "The crystal's structure or ground state is in some doubt; see the notes after the results.", "structure": {"cell": {"a": 4.989, "c": 8.764}, "sites": [["Fe", "2b", 0, 0, 0], ["Ge", "2c", "1/3", "2/3", 0.25], ["Sb", "2d", "2/3", "1/3", 0.25], ["O", "12i", 0.013, 0.3519, 0.1309]], "relaxed_in": "r²SCAN+U (U = 2.5 eV on Fe)", "starting_structure": "a calculated one from the Alexandria database"}, "values": {"static_permittivity": 16.6, "electronic_permittivity": 4.5, "ionic_permittivity": 12.1, "refractive_index": 2.12, "principal_refractive_indices": [2.082, 2.14, 2.14], "birefringence": 0.057, "reflectance_below_the_gap": 0.129, "electronic_polarisability_Å3_per_formula_unit": 12.1, "static_permittivity_tensor": [[16.2, 0, 0], [0, 16.2, 0], [0, 0, 17.6]], "electronic_permittivity_tensor": [[4.58, 0, 0], [0, 4.58, 0], [0, 0, 4.34]], "born_charges_e": [{"site": "Fe", "mean": 4.2, "tensor": [[4.06, -0.16, 0], [0.16, 4.06, 0], [0, 0, 4.5]]}, {"site": "Ge", "mean": 4.23, "tensor": [[4.54, 0, 0], [0, 4.54, 0], [0, 0, 3.62]]}, {"site": "Sb", "mean": 4.9, "tensor": [[5.18, 0, 0], [0, 5.18, 0], [0, 0, 4.35]]}, {"site": "O", "mean": -2.22, "tensor": [[-2.25, 0.06, 0.4], [0.1, -2.34, -0.76], [0.51, -0.85, -2.08]]}], "infrared_active_frequencies_cm-1": [159, 188, 212, 221, 254, 337, 339, 358, 460, 488, 514, 580, 609, 684], "permittivity_that_each_adds": [0.0, 0.0, 3.07, 2.59, 0.11, 0.02, 2.8, 0.2, 0.21, 1.23, 1.74, 0.01, 0.09, 0.05], "other_optical_frequencies_cm-1": [117, 134, 182, 275, 308, 366, 374, 391, 409, 456, 459, 543, 565, 568, 637, 654, 659, 692, 703, 726], "highest_polar_longitudinal_frequency_cm-1": 744}, "ground_state": {"method": "r²SCAN+U", "program": "dft", "energy_above_hull_meV_per_atom": 72, "magnetic_order": "antiferromagnetic"}, "notes_on_the_results": {"notes": ["Of the 12.1 that the ions add to the mean permittivity, 3.07 comes from the vibration at 212 cm⁻¹ (kinetic energy 73% Fe and 26% O), 2.80 from that at 339 cm⁻¹ (79% O and 17% Sb) and 2.59 from that at 221 cm⁻¹ (83% Fe). The polar vibrations' mean frequency, weighted by what each adds and taken over inverse squares, is 273 cm⁻¹.", "The lowest optical vibration's kinetic energy is 47% Sb, 27% Ge and 26% O, and the highest one's 82% O and 10% Sb.", "The structure's symmetry forbids piezoelectricity.", "For comparison, the crystal was relaxed again and calculated wholly in PBEsol, with a U of 3.5 eV on Fe. Its volume there is 0.5% larger. Its gap on the k-mesh is then 1.88 eV. That gives a mean electronic permittivity of 5.73 and a static one of 19.7, with the lowest vibration at 113 cm⁻¹. That relaxation, and any run in PBEsol with phonons or Berry phases, count in this record's times, but not in its values.", "The remaining notes are on the crystal's structure and ground state.", "Another structure of this formula, one built by analogy with a form of CrGeSbO₆, in space group P4_2nm, lies 63 meV per atom below the crystal."]}, "run_times": {"this_property": ["r²SCAN+U finite-difference Γ-point phonons with their ground state (18 atoms, 75 k-points, spin-polarised): 3.4 min on 16 vCPUs (Intel Xeon).", "r²SCAN+U single point with Berry-phase polarisation, 10 runs (18 atoms, 144 k-points, spin-polarised): 10 to 51 s each on 16 vCPUs (Intel Xeon), summing to 6.3 min.", "HSE06 single point (18 atoms, 32 k-points, spin-polarised): 34 s on 16 vCPUs (Intel Xeon).", "HSE06 DFPT permittivity and Born charges with their ground state (18 atoms, 32 k-points, further k-points of its own for the field's response, spin-polarised): 4.8 min on 32 vCPUs (Intel Xeon).", "PBEsol+U single point (18 atoms, 75 k-points, spin-polarised): 18 s on 4 vCPUs (Intel Xeon).", "PBEsol+U single point (18 atoms, 320 k-points, spin-polarised): 18 s on 16 vCPUs (Intel Xeon).", "PBEsol+U relaxation (18 atoms, 75 k-points, spin-polarised, 6 steps): 6 s on 16 vCPUs (AMD EPYC).", "PBEsol+U single point with band energies, 2 runs (18 atoms, 320 k-points, spin-polarised): 8 s (bands at 72 k-points) and 9 s (bands at 75 k-points) on 16 vCPUs (AMD EPYC).", "PBEsol+U DFPT Γ-point phonons, permittivity and Born charges with their ground state (18 atoms, 75 k-points, further k-points of its own for the field's response, spin-polarised): 2.1 min on 16 vCPUs (Intel Xeon).", "Together these used 6.1 vCPU-hours."]}}